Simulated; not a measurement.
{"formula": "PtAgAu6", "space_group": "P4/mmm", "property": "optical response and colour of a metal", "method": {"name": "r²SCAN", "program": "dft", "known_error": "In our tests on 21 metals, its reflectance near 633 nm missed the measured one by 4 percentage points in the median, but by 19 to 28 in copper, TiN and AuAl₂, and in an earlier test by 38 in VN."}, "notes": ["The spectrum is that of independent particles, without local fields or spin–orbit coupling. The free electrons' damping isn't calculated, but taken as 0.1 eV. The transitions between bands are smeared by 0.1 eV, and their lifetimes, which would smooth peaks and dips, are left out.", "A reflectance is a flat surface's at normal incidence, and the colour is that of its mirror reflection in daylight. They and ε are means over polarisations. The film is free-standing and has that mean ε, and the sunlight is AM1.5G. The sphere is far smaller than the wavelength, and a value for a range is a mean over photon energy.", "r²SCAN puts the filled d bands of Au too high, so any transitions from them begin too low, in a true metal by some tenths of an eV.", "The lowest plasmon is taken as the first energy at which ε₁ rises through zero with an ε₂ under 2, or under 5 if that zero is sharp. The strongest peak of energy loss can lie far higher. Over 8 eV ε₁ often grazes zero, so the plasmon can be many eV wide, and another zero could have counted. Its energy hasn't been tested against measurement."], "structure": {"cell": {"a": 5.758, "c": 4.142}, "sites": [["Pt", "1a", 0, 0, 0], ["Ag", "1c", 0.5, 0.5, 0], ["Au", "2f", 0, 0.5, 0], ["Au", "4k", 0.2486, 0.2486, 0.5]], "relaxed_in": "r²SCAN", "starting_structure": "a calculated one from the Alexandria database"}, "values": {"unscreened_plasma_energy_of_free_electrons_eV": 6.52, "least_unscreened_plasma_energy_over_polarisations_eV": 6.26, "polarisation_of_plasmon_and_onset": "none, as they are those of the mean ε", "lowest_plasmon_eV": 23.01, "interband_onset_eV": null, "reflectance_percent": {"450 nm": 54, "550 nm": 59, "633 nm": 65, "650 nm": 67}, "permittivity_at_633_nm": {"ε1": -9.1, "ε2": 11}, "interband_ε2": {"0.5 eV": 124, "0.75 eV": 41, "1 eV": 17, "1.25 eV": 13, "1.5 eV": 13, "2 eV": 11, "3 eV": 8.1, "5 eV": 5.3}, "plasmonic_quality_−ε1/ε2_at_633_nm": 0.82, "colour_CIELAB": {"L*": 81, "a*": 2, "b*": 5, "C*": 6}, "sunlight_absorbed_by_an_opaque_piece_percent": 28, "daylight_through_a_10_nm_film_percent": 35, "width_of_hyperbolic_range_eV": 0.0, "absorption_of_a_small_sphere_in_water_um2_per_um3": {"400 to 700 nm": 25, "700 to 1350 nm": 3.8}, "mean_interband_ε2_from_800_to_2500_nm": 31}, "ground_state": {"method": "r²SCAN", "program": "dft", "energy_above_hull_meV_per_atom": 10, "magnetic_order": "none"}, "notes_on_the_results": {"notes": ["The free electrons' plasma energy is 6.52 eV (6.6 across c and 6.3 along c). The mean ε₁ first rises through zero at 5.36 eV, but with an ε₂ of 4.8 that is too damped to count as a plasmon. With such a loss a zero counts only if its width is under a fifth of its energy, and this one's width is more than that energy. The lowest zero that is sharp, or has little loss, is the plasmon at 23.01 eV.", "The mean ε₂ of the transitions between bands is already over 1 at 0.3 eV, the lowest energy that is looked at, so no onset is given. A clear window, in which it stays under 1 just above the plasmon, is looked for only where the plasmon lies under 5 eV.", "At 633 nm, depending on the polarisation, it reflects 63% across c and 70% along c, a contrast of 7 points.", "The absorption of a small sphere of it in water has no strong, clear peak between 0.5 and 5 eV, but rises to 73 μm² per μm³ by 5 eV. The sphere's plasmon needs ε₁ near −3.5 and a small ε₂.", "From 5.23 eV to 5.75 eV, ε₁ is negative for one polarisation and positive for another. But to count as hyperbolic it has to be larger in size than ε₂ in both, and no such range is 0.05 eV wide. Within that stretch it comes nearest at 5.32 eV, where ε is −0.16 + 4.9i across c and 0.17 + 4.7i along c."]}, "run_times": {"this_property": ["r²SCAN single point with independent-particle optics (8 atoms, 432 k-points, 125 bands, k·p interpolation between the k-points): 86 s on 4 vCPUs (AMD EPYC)."]}}